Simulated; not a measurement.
{"formula": "LaGa2Al", "space_group": "Ama2", "property": "Bader charges", "method": {"name": "r²SCAN, with Bader's analysis of the density", "program": "our DFT code", "known_error": "In our tests on over 100 crystals, our DFT code's and VASP's mean charges of an element differed by 0.01 e in the median, and by about 0.3 e at most, in perchlorates, where our DFT code's match a calculation with all the electrons."}, "notes": ["Sites are numbered by element in the order of the structure's list, and are given only where an element's atoms differ by 0.05 e or more.", "A Bader charge is not an oxidation state: in a salt it's usually smaller, and in an alloy it also counts how the atoms share the space.", "Our own script averages the atoms' charges, and gives any maximum of the density on a bond between two like atoms of a non-metal or metalloid to those atoms.", "Electrons between the atoms, as in an electride, count as an atom's unless the density has a maximum there."], "values": {"mean_charges_e": {"La": 1.36, "Ga": -0.7, "Al": 0.03}, "charges_of_unlike_sites_e": {"Ga1": -0.82, "Ga2": -0.57}, "mean_basin_volumes_Å3": {"La": 23.6, "Ga": 22.3, "Al": 19.2}}, "structure": {"cell": {"a": 4.523, "b": 11.584, "c": 6.679}, "sites": [["La", "4b", 0.25, 0.1668, 0], ["Ga", "4b", 0.25, 0.1395, 0.4995], ["Ga", "4b", 0.25, 0.4327, 0.208], ["Al", "4b", 0.25, 0.4336, 0.8019]], "relaxed_in": "r²SCAN", "starting_structure": "a calculated one from the Open Quantum Materials Database"}, "ground_state": {"method": "r²SCAN", "program": "our DFT code", "energy_above_hull_meV_per_atom": 68, "magnetic_order": "none"}, "notes_on_the_results": {"notes": ["The remaining notes are on the crystal's structure and ground state.", "The crystal lies 68 meV per atom above another structure of this formula, one built by analogy with a form of LaZn₂Al, in space group C2/m."]}, "run_times": {"this_property": ["Our DFT code, r²SCAN single point with Bader charges (8 atoms, 480 k-points): 91 s on 4 vCPUs (Intel Xeon)."]}}